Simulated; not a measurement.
{"formula": "CdTe", "space_group": "F-43m", "property": "the optical frequencies, with the atoms that move in each", "method": {"name": "lattice dynamics at Γ, starting from the crystal as relaxed in PBEsol", "program": "our DFT code", "run_in": "PBEsol", "as_run": ["Our DFT code calculated the vibrations at Γ by perturbation theory in PBEsol, for the relaxed crystal."], "in_general": "The harmonic frequencies at the zone centre of the primitive cell are calculated in the ground state's own method and magnetic order, for a metal or an insulator. They leave out the longitudinal shift, anharmonicity and the rest of the zone, so they can't show that a crystal is stable. Against 15 or more crystals' measurements, r²SCAN's and HSE06's highest frequency was typically 2 or 3% off, more if soft. Our DFT code gives the force constants, or VASP the forces on displaced atoms, from which our own scripts take them. The scripts impose the crystal's symmetry and the acoustic sum rule, and find the modes."}, "notes": ["Our DFT code calculated the vibrations at Γ by perturbation theory in PBEsol, for the relaxed crystal."], "structure": {"cell": {"a": 6.489}, "sites": [["Cd", "4a", 0, 0, 0], ["Te", "4c", 0.25, 0.25, 0.25]], "relaxed_in": "PBEsol", "starting_structure": "a measured one from the Crystallography Open Database"}, "values": {"lowest_optical_vibration_at_Γ_in_cm⁻¹": 141, "highest_vibration_at_Γ_without_the_longitudinal_shift_in_cm⁻¹": 141}, "notes_on_the_results": {"notes": ["Optical vibrations at Γ in cm⁻¹: 141 (×3). Its kinetic energy is 53% Cd and 47% Te. In a polar crystal these are the transverse frequencies.", "Each element's frequency in cm⁻¹, if one of its atoms moved in every primitive cell, all in step, with the other atoms held, as a root mean square over sites and directions: Cd 103 and Te 97. The root mean square of all the frequencies at Γ, with the three acoustic ones as zero, is 100 cm⁻¹."]}, "run_times": {"this_calculation": ["Our DFT code, PBEsol DFPT Γ-point phonons with their ground state (2 atoms, 8×8×8 k-mesh): 9 s on 4 vCPUs (Intel Xeon)."]}}